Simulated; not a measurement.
{"what": "the O 1s and Hf 4f XPS lines at a defect", "defect": "interstitial O", "place": "0.7 Å into the amorphous SiO₂ from interface 3, the second interface of SiO₂ with HfO₂", "stack": "HfO₂/SiO₂ on Si(110)", "model": "The clean cell has 290 atoms and is 10.9 × 11.5 Å in the plane. It repeats 15 Å of Si, 5 Å of amorphous SiO₂, 10 Å of amorphous HfO₂ and 5 Å of amorphous SiO₂, with no vacuum. The cell is a periodic stack of 15 Å of Si(110), at its own r²SCAN lattice in the plane, and 10 Å of amorphous HfO₂, of about 8.9 g/cm³, with 5 Å of amorphous SiO₂ between them on each side. The channel's two faces have 20 Si–O and 4 Si–H bonds. The film has just enough oxygen to close every shell. The learned potentials NEP89 and PET-MAD melted the film and cooled it over about 160 ps, with restraints that kept the faces' chosen bonds, the layers and a small dipole, and kept it from crystallising. It was chosen from several such quenches for a clean gap and a weak field in the channel, in r²SCAN. r²SCAN made and undid 24 defects in it, to let it settle, and relaxed its atoms and its period. A real interface has many local structures, and this is only one model.", "method": "XPS binding energies by ΔSCF in VASP 6.6.1, with plane waves to 420 eV and PAW potentials, in the screened hybrid HSE06, the meta-GGA r²SCAN and the GGA PBEsol, each self-consistent. A binding energy is the total energy with one core electron taken from one atom, less the ground state's, with the atoms held. The valence electrons relax about the hole. The hole is spherical and has no spin, and the other core electrons are frozen, so there are no multiplets, spin–orbit splittings, satellites or widths. The structures were relaxed beforehand in our DFT code's HSE06. The runs have the one k-point (¼, ¼, ¼). The electron leaves the cell, and the hole's periodic images are removed by this study's own solution of Komsa and Pasquarello's model, with the layers' calculated optical permittivities. That leaves a lone hole at its nearest interface, with the thick layer on each side going on for ever, and with any layer of under 8.5 Å between them as it is. No layer has free carriers. The defect has the lowest form that a search found near its site, from starts that were built by rule or proposed by learned potentials. It's named as it was built, and its bonds show what it became. Only a few of the added and near atoms have a hole. Most near ones were picked for a bond to an added atom or for the largest change of their potential in our DFT code, so they aren't typical. Each charge has the spin that a search for lower electronic states found in our DFT code, and keeps it with the hole. Of the charges that stayed at the defect, those given are up to three that HSE06 has lowest as the Fermi level crosses the gap of Si, with the one at its top, and the neutral one of a bare O vacancy. None under −4 was tried, and those over +4 only for some impurities and added protons. The defect's own images are removed by that model too, with static permittivities, and its cell is lined up with the clean stack at the far atoms. The PAW files are H, Hf_sv_GW, O and Si_GW. VASP's warning from BRMIX comes once, as a charged cell's run starts from neutral atoms' densities, and is harmless there. Where mixing didn't settle, a run went on by direct minimisation, and any error from FEXCP is that first try's.", "known_errors": "Against measurements, this study's HSE06 values (r²SCAN's at metals) were off on average by 0.32 eV (28.4%) in 55 shifts of atoms at interfaces or defects (with the right sign in 50 of the 51 of 0.3 eV or more), 0.33 eV (12.1%) in 16 shifts between layers (with the right sign in 16 of the 16 of 0.3 eV or more) and 0.42 eV (42% of a typical shift of 1 eV) in 38 lines counted from another element's or from a metal's Fermi level. Our marks are 25% with nine right signs in ten for each of the first two groups, and 0.5 eV for the third. By those, the first misses. Without GeO₂'s values, whose miss led us to change Ge's PAW file, the first group was 0.29 eV (26.6%) off, and the first misses. 49 more measured values have no calculated one. A measured peak's assignment to a bonding is itself often inferred, and some were measured on another shell, as Ga's and Ge's 3d. Of the shifts in the first two groups, O's 12 were 0.50 eV (32.1%) off. As a test of the frozen core, HSE06's shifts between gas molecules were set against all-electron ΔSCF in PySCF: O 1s was, on average over 15 shifts, 0.02 eV (1%) off; Hf 4f was, on average over 3 shifts, 0.29 eV (21%) too large. In r²SCAN, a cell of twice the area moved six shifts in three clean stacks by up to 0.04 eV (4% of a shift of 1 eV), and a 4 × 4 mesh of k-points by up to 0.01. A shift between two layers includes this model's interface dipole. Its error can only be judged from the band offsets, which have the functional's own error too. In our DFT code's HSE06 its barrier for holes from Si into amorphous SiO₂, as a mean over its interfaces, is 0.91 eV (20%) under the median of 4 laboratories' measurements. In our DFT code's HSE06 its barrier for holes from amorphous HfO₂ into amorphous SiO₂, as a mean over its interfaces, is 0.26 eV (25%) under the median of 2 laboratories' measurements. Over this study's defects the size checks average 0.02, 0.03 and 0.07 eV at charges 0, ±1 and ±2 (about 9, 3 and 6% of the initial-state changes), though far-reaching forms have none. At ±3 and ±4, where few have one, the correction for the defect's images averages 0.4 eV (25%). No higher charge has one, so those are the least sure. ", "notes": ["With the defect in charge −2, the added atom has pushed one of the stack's own over 2 Å away; 5 bonds beyond the defect's own atoms have formed or broken, so the changes include a rearrangement of the stack.", "A hole and its periodic images can pull an empty level under the filled ones, and the lowest state then has electrons in that level, which sudden photoemission need not put there. Where that happened or was likely, or the run didn't settle, the value is instead that of the state which direct minimisation reaches from the ground state's orbitals, with no empty bands, of which VASP warns. That is so in HSE06, r²SCAN and PBEsol for Hf260 in the clean stack, Hf265 in the clean stack, Hf255 in the clean stack, Hf249 in the clean stack and Hf249 in charge −2."], "conventions": "A shift is positive where the binding energy is higher, and counts from a layer's mean line in the clean stack: O 1s from that of the amorphous SiO₂ between interfaces 1 and 2 and Hf 4f from that of the amorphous HfO₂. A mean line is that of the layer's regular inner atoms, with their mean initial state and the mean screening of up to three of them. A shift's initial-state part is that of the core's Kohn–Sham level in the ground state, and its final-state part is the rest, which comes from how the hole is screened. Each binding energy is calculated as a difference from the same line in a gas, and put on an absolute scale by the measured O 1s at 539.9 eV in H₂O (as given in Huang, J. Chem. Theory Comput., 20, 7990, 2024). A shift uses no measured value. The valence edge of Si is its bulk's, at the layer's middle in the clean stack, in each functional's own bands, and a crystal's includes spin–orbit coupling. Its distance from this cell's last filled level is our DFT code's, with r²SCAN's for PBEsol. A measurement from the Fermi level is higher by that level's height over the edge. An IAO charge is an atom's charge in our DFT code's intrinsic atomic orbitals, in HSE06, without the hole. Atoms keep their numbers in the clean stack. A depth counts from the plane that divides two layers, which an interface's own atoms can lie on either side of. Interface 1 is the upper (110) face of Si under SiO₂. Interface 2 is the first interface of SiO₂ with HfO₂. Interface 3 is the second interface of SiO₂ with HfO₂. Interface 4 is the lower (110) face of Si under SiO₂. Added atoms follow the last. A change is an atom's binding energy with the defect, less its own in the clean stack. Places in Å count from the defect's centre, with z across the layers. A size check is what a cell of twice the area, relaxed again, would add to a line's initial-state part, going by the potential at that atom in our DFT code's HSE06. The values don't include it.", "mean_lines_of_the_clean_stack": [{"line": "O 1s", "layer": "amorphous SiO₂ between interfaces 1 and 2", "inner_atoms": 19, "of_which_a_hole_counts_in_the_mean": 3, "shift_eV": "the zero", "O 1s binding energy from the valence edge of Si, eV": {"HSE06": 531.88, "r²SCAN": 532.19, "PBEsol": 532.32}, "standard_deviation_of_their_initial_state_shifts_in_PBEsol_eV": 0.23, "slope_of_the_layer's_initial_state_shifts_along_z_in_PBEsol_eV_per_nm": 0.42, "part of the line that is screening by the other layers, in the continuum model, eV": -0.62}, {"line": "Hf 4f", "layer": "amorphous HfO₂", "inner_atoms": 14, "of_which_a_hole_counts_in_the_mean": 3, "shift_eV": "the zero", "Hf 4f binding energy from the valence edge of Si, less that of gaseous HfF₄ from the vacuum, eV": {"HSE06": -8.82, "r²SCAN": -8.5, "PBEsol": -8.36}, "standard_deviation_of_their_initial_state_shifts_in_PBEsol_eV": 0.22, "slope_of_the_layer's_initial_state_shifts_along_z_in_PBEsol_eV_per_nm": -0.18, "part of the line that is screening by the other layers, in the continuum model, eV": 0.01}, {"line": "O 1s", "layer": "amorphous HfO₂", "inner_atoms": 29, "of_which_a_hole_counts_in_the_mean": 3, "shift_eV": {"HSE06": -1.73, "r²SCAN": -1.76, "PBEsol": -1.64}, "O 1s binding energy from the valence edge of Si, eV": {"HSE06": 530.15, "r²SCAN": 530.42, "PBEsol": 530.68}, "standard_deviation_of_their_initial_state_shifts_in_PBEsol_eV": 0.32, "slope_of_the_layer's_initial_state_shifts_along_z_in_PBEsol_eV_per_nm": -0.18, "part of the line that is screening by the other layers, in the continuum model, eV": 0.01}, {"line": "O 1s", "layer": "amorphous SiO₂ between interfaces 3 and 4", "inner_atoms": 14, "of_which_a_hole_counts_in_the_mean": 3, "shift_eV": {"HSE06": -0.12, "r²SCAN": -0.11, "PBEsol": -0.07}, "O 1s binding energy from the valence edge of Si, eV": {"HSE06": 531.76, "r²SCAN": 532.08, "PBEsol": 532.25}, "standard_deviation_of_their_initial_state_shifts_in_PBEsol_eV": 0.2, "slope_of_the_layer's_initial_state_shifts_along_z_in_PBEsol_eV_per_nm": 0.2, "part of the line that is screening by the other layers, in the continuum model, eV": -0.55}], "the_same_atoms_in_the_clean_stack": [{"atom": "Hf249", "place": "0.5 Å into the amorphous SiO₂ from interface 3", "bonds_angstrom": {"O143": 1.961, "O180": 1.963, "O182": 2.02, "O222": 2.098, "O269": 2.247}, "iao_charge": 1.67, "Hf 4f shift, eV": {"HSE06": 0.49, "r²SCAN": 0.48, "PBEsol": 0.48}, "parts_of_PBEsol's_shift_eV": {"initial_state": 0.26, "final_state": 0.22}}, {"atom": "O269", "place": "0.2 Å into the amorphous SiO₂ from interface 3", "bonds_angstrom": {"Si246": 1.667, "Hf263": 2.116, "Hf249": 2.247}, "bond_angles_degrees": [115, 118, 127], "iao_charge": -0.88, "O 1s shift, eV": {"HSE06": -0.27, "r²SCAN": -0.31, "PBEsol": -0.26}, "parts_of_PBEsol's_shift_eV": {"initial_state": 0.32, "final_state": -0.58}}], "with_the_defect": [{"charge": "−2", "net_spin_moment_mu_B": 0, "Fermi levels at which our DFT code's HSE06 has it lowest of the charges that stayed at the defect, in eV over the valence edge of Si where that layer comes nearest, in a gap of 1.13 eV": [0.0, 1.13], "place": "0.8 Å into the amorphous HfO₂ from interface 3", "new_bonds_angstrom": {"O124–Hf195": 2.14, "Hf178–O222": 2.21, "O222–Hf263": 2.05, "Hf249–O291": 2.11, "Hf259–O291": 2.24, "Hf268–O291": 2.02}, "broken_bonds_angstrom": {"Hf195–O262": 3.13, "O222–Hf268": 3.93}, "atoms_with_a_hole": [{"atom": "O291", "which": "added", "place": "0.8 Å into the amorphous HfO₂ from interface 3", "bonds_angstrom": {"Hf268": 2.021, "Hf249": 2.115, "Hf259": 2.24}, "bond_angles_degrees": [91, 105, 154], "iao_charge": -0.81, "O 1s shift, eV": {"HSE06": -2.27, "r²SCAN": -2.27, "PBEsol": -2.08}, "parts_of_PBEsol's_shift_eV": {"initial_state": -0.94, "final_state": -1.14}, "size_check_eV": 0.02}, {"atom": "Hf249", "which": "bonded to the added O", "place": "0.3 Å into the amorphous SiO₂ from interface 3", "bonds_angstrom": {"O180": 1.965, "O182": 2.042, "O143": 2.064, "O291": 2.115, "O222": 2.212, "O269": 2.258}, "iao_charge": 1.64, "Hf 4f shift, eV": {"HSE06": -0.3, "r²SCAN": -0.26, "PBEsol": -0.22}, "parts_of_PBEsol's_shift_eV": {"initial_state": -0.41, "final_state": 0.19}, "change_eV": {"HSE06": -0.78, "r²SCAN": -0.75, "PBEsol": -0.71}, "parts_of_PBEsol's_change_eV": {"initial_state": -0.68, "final_state": -0.03}, "size_check_eV": 0.0}, {"atom": "O269", "which": "2.9 Å from the defect's centre", "place": "0.4 Å into the amorphous SiO₂ from interface 3", "bonds_angstrom": {"Si246": 1.627, "Hf263": 2.196, "Hf249": 2.258}, "bond_angles_degrees": [104, 120, 133], "iao_charge": -0.89, "O 1s shift, eV": {"HSE06": -1.27, "r²SCAN": -1.27, "PBEsol": -1.15}, "parts_of_PBEsol's_shift_eV": {"initial_state": -0.6, "final_state": -0.55}, "change_eV": {"HSE06": -1.0, "r²SCAN": -0.96, "PBEsol": -0.88}, "parts_of_PBEsol's_change_eV": {"initial_state": -0.92, "final_state": 0.04}, "size_check_eV": -0.03}], "near_atoms_angstrom": {"O291": [0.0, 0.0, 0.0], "Hf268": [-1.46, 1.26, -0.59], "Hf249": [1.76, -0.51, 1.05], "Hf259": [0.85, -0.84, -1.9], "O222": [2.35, 0.36, -0.89], "O128": [-0.87, 0.29, -2.43], "O182": [1.72, -2.02, -0.32], "O236": [-0.01, 2.69, -0.94], "O269": [2.09, 1.72, 1.13], "O130": [-2.9, -0.03, -0.84], "O266": [-1.95, 0.67, 2.42], "Hf263": [1.94, 2.37, -0.96], "O191": [-0.67, -2.48, -1.94], "O143": [1.03, -1.36, 2.79], "O154": [-2.67, -1.72, 1.57], "O181": [-2.24, 2.63, 0.83], "Hf285": [-2.47, -1.28, -2.25]}, "PBEsol's initial-state changes of the near atoms' lines, with no hole, eV": {"Hf268 4f": -0.44, "Hf249 4f": -0.68, "Hf259 4f": -0.3, "O222 1s": -0.87, "O128 1s": -0.26, "O182 1s": -0.71, "O236 1s": -0.35, "O269 1s": -0.92, "O130 1s": -0.38, "O266 1s": -0.36, "Hf263 4f": -0.51, "O191 1s": -0.46, "O143 1s": -0.76, "O154 1s": -0.26, "O181 1s": -0.18, "Hf285 4f": -0.49}}], "agreement_of_the_functionals_on_the_changes": {"margin": 0.1, "all methods": {"on_each_atom's_sign": {"agree": 2, "disagree": 0}, "on_each_pair's_order": {"agree": 1, "disagree": 0}}, "r²SCAN against HSE06": {"on_each_atom's_sign": {"agree": 2, "disagree": 0}, "on_each_pair's_order": {"agree": 1, "disagree": 0}, "mean_difference": 0.035, "mean_absolute_difference_as_percent_of_the_mean_size": 3.9, "mean_absolute_difference_in_changes_between_atoms_as_percent_of_their_mean_size": 4.5}, "PBEsol against HSE06": {"on_each_atom's_sign": {"agree": 2, "disagree": 0}, "on_each_pair's_order": {"agree": 1, "disagree": 0}, "mean_difference": 0.095, "mean_absolute_difference_as_percent_of_the_mean_size": 10.7, "mean_absolute_difference_in_changes_between_atoms_as_percent_of_their_mean_size": 22.7}}, "median minutes for one hole on 32 CPUs, with each functional starting from the last one's orbitals": {"PBEsol": 9.9, "r²SCAN": 9.2, "HSE06": 59.0}, "run_times": ["single points of the ground state in VASP, in PBEsol, then r²SCAN, then HSE06, 2 runs (290 to 291 atoms): 4,787 to 6,382 s each on 32 vCPUs (AMD EPYC).", "single points with a core hole in VASP, in PBEsol, then r²SCAN, then HSE06, 12 runs (290 to 291 atoms): 3,050 to 6,081 s each on 32 vCPUs (AMD EPYC, Intel Xeon).", "single points with a core hole and no empty bands in VASP, from PBEsol's ground state, in PBEsol, then r²SCAN, then HSE06, 5 runs (290 to 291 atoms): 10,421 to 21,473 s each on 32 vCPUs (AMD EPYC, Intel Xeon)."]}